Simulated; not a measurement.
{"formula": "Zr2MoPd", "space_group": "P4/mmm", "property": "optical response and colour of a metal", "method": {"name": "r²SCAN", "program": "dft", "known_error": "In our tests on 21 metals, its reflectance near 633 nm missed the measured one by 4 percentage points in the median, but by 19 to 28 in copper, TiN and AuAl₂, and in an earlier test by 38 in VN."}, "notes": ["The spectrum is that of independent particles, without local fields or spin–orbit coupling. The free electrons' damping isn't calculated, but taken as 0.1 eV. The transitions between bands are smeared by 0.1 eV, and their lifetimes, which would smooth peaks and dips, are left out.", "A reflectance is a flat surface's at normal incidence, and the colour is that of its mirror reflection in daylight. They and ε are means over polarisations. The film is free-standing and has that mean ε, and the sunlight is AM1.5G. The sphere is far smaller than the wavelength, and a value for a range is a mean over photon energy.", "The lowest plasmon is taken as the first energy at which ε₁ rises through zero with an ε₂ under 2, or under 5 if that zero is sharp. The strongest peak of energy loss can lie far higher. Over 8 eV ε₁ often grazes zero, so the plasmon can be many eV wide, and another zero could have counted. Its energy hasn't been tested against measurement."], "caution": "The crystal's structure or ground state is in some doubt; see the notes after the results.", "structure": {"cell": {"a": 3.353, "c": 6.594}, "sites": [["Zr", "2g", 0, 0, 0.2407], ["Mo", "1c", 0.5, 0.5, 0], ["Pd", "1d", 0.5, 0.5, 0.5]], "relaxed_in": "r²SCAN", "starting_structure": "a calculated one from the Open Quantum Materials Database"}, "values": {"unscreened_plasma_energy_of_free_electrons_eV": 4.34, "least_unscreened_plasma_energy_over_polarisations_eV": 4.21, "polarisation_of_plasmon_and_onset": "none, as they are those of the mean ε", "lowest_plasmon_eV": 11.52, "interband_onset_eV": null, "reflectance_percent": {"450 nm": 55, "550 nm": 55, "633 nm": 56, "650 nm": 57}, "permittivity_at_633_nm": {"ε1": 0.52, "ε2": 25}, "interband_ε2": {"0.5 eV": 68, "0.75 eV": 58, "1 eV": 49, "1.25 eV": 33, "1.5 eV": 26, "2 eV": 24, "3 eV": 19, "5 eV": 11}, "colour_CIELAB": {"L*": 79, "a*": 0, "b*": 0, "C*": 0}, "sunlight_absorbed_by_an_opaque_piece_percent": 39, "daylight_through_a_10_nm_film_percent": 19, "width_of_hyperbolic_range_eV": 0.0, "absorption_of_a_small_sphere_in_water_um2_per_um3": {"400 to 700 nm": 12, "700 to 1350 nm": 4.6}, "mean_interband_ε2_from_800_to_2500_nm": 46}, "ground_state": {"method": "r²SCAN", "program": "dft", "energy_above_hull_meV_per_atom": 0, "magnetic_order": "none"}, "notes_on_the_results": {"notes": ["The free electrons' plasma energy is 4.34 eV (4.4 across c and 4.2 along c). The mean ε₁ first rises through zero at 1.50 eV, but with an ε₂ of 27 that is too damped to count as a plasmon. The lowest zero that is sharp, or has little loss, is the plasmon at 11.52 eV.", "The mean ε₂ of the transitions between bands is already over 1 at 0.3 eV, the lowest energy that is looked at, so no onset is given. A clear window, in which it stays under 1 just above the plasmon, is looked for only where the plasmon lies under 5 eV.", "At 633 nm, by axis, ε is −0.42 + 28i across c and 2.4 + 18i along c. Depending on the polarisation, it reflects 59% across c and 50% along c, a contrast of 9 points.", "The absorption of a small sphere of it in water has no strong, clear peak between 0.5 and 5 eV, but rises to 46 μm² per μm³ by 5 eV. The sphere's plasmon needs ε₁ near −3.5 and a small ε₂.", "From 1.88 eV to 3.31 eV, ε₁ is negative for one polarisation and positive for another, and that is the widest of several such stretches. But to count as hyperbolic it has to be larger in size than ε₂ in both, and no such range is 0.05 eV wide. Within that stretch it comes nearest at 2.68 eV, where ε is −3.1 + 20i across c and 5.2 + 23i along c.", "The remaining notes are on the crystal's structure and ground state.", "Learned potentials relaxed some other structures of this formula and put them higher, and DFT didn't calculate them, so one may still be lower."]}, "run_times": {"this_property": ["r²SCAN single point with independent-particle optics (4 atoms, 810 k-points, 405-point k-mesh for the optics, 73 bands, k·p interpolation between the k-points): 34 s on 4 vCPUs (AMD EPYC)."]}}